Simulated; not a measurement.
{"material": "amorphous SiO₂/largely crystalline HfO₂ with an oxide layer of 75% Nb and 25% Sn", "family": "dipole layers between amorphous silica and largely crystalline hafnia", "design": {"dopant": "Nb", "codopant": "Sn", "share": 25}, "added_cations_1e14_per_cm2": {"Nb": 5.44, "Sn": 1.81}, "method": "Learned potentials made this structure. NEP89 quenched the two films, and PET-MAD relaxed them, and then, with every mass set to 25 u, melted the middle of the stack at 5000 K, held it at 3200 K for 4.5 ps, cooled it to 1400 K in 9 ps and then to 100 K, and relaxed it. r²SCAN at 500 eV (PAW, Γ point, dipole correction) then relaxed it for up to 12 steps, towards 0.12 eV/Å. Atoms tagged 0 stayed where the potentials put them, and those tagged 2 moved as one body. The undoped stacks' and crystalline oxides' values were calculated beforehand in the DFT code, with the same PAW files. A threshold shift is the vacuum step of a blank, which is the same stack with a layer of HfO₂, less this stack's.", "check_against_measurements": "This method missed its check: for six elements, differences between mean shifts were 0.32 V off, where 0.25 was allowed and predicting no change gives 0.44. That supports a large change's direction, and not its size. The other quantities are unchecked. No measured shift was compared for Nb. No measured shift was compared for Sn.", "limits": "There is no silicon channel, gate metal or fixed charge, and the layer was put at the interface by hand. The potentials have no explicit long-range electrostatics. PET-MAD's energies favour large dipoles more than r²SCAN's do, so it probably exaggerates differences between layers. The slab's free faces can set its gap. The melt's height is fixed by an assumed volume for each oxide, which the added thickness mostly repeats.", "note": "This is one small glass. Its step scatters from glass to glass by 0.6 to 1.2 V, depending on the layer, so only the mean of many is a prediction. A state's shares are as the DFT code divides it among the atoms, and another division would give other shares.", "zero_of_the_shifts": "The blank only adds HfO₂ to HfO₂, which should shift nothing, yet its vacuum step lies 0.26 ± 0.05 V from that of the stack with no layer, for an unknown cause. So the zero of these shifts is unsure by about that much, and those from the blank were mostly more negative than the measured ones. This layer's mean shift is negative from the blank and positive from the stack with no layer, so the calculation doesn't show which way it moves a threshold.", "threshold_shift_of_all_cells_V": {"mean": -0.261, "standard_error": 0.077, "cells": 123, "mean_from_the_stack_with_no_layer": 0.012}, "r2SCAN": {"vacuum_step_hafnia_less_silica_eV": -0.114, "slab_gap_eV": 2.804, "highest_filled_state_shares": {"O": 0.94, "Si": 0.0, "Hf": 0.05, "Nb": 0.0, "Sn": 0.0}, "lowest_empty_state_shares": {"O": 0.49, "Si": 0.03, "Hf": 0.02, "Nb": 0.24, "Sn": 0.21}, "threshold_shift_V": -0.34, "largest_force_left_eV_per_angstrom": 0.086, "dopants": {"Nb": {"effective_coordination_number": 4.68, "oxygen_bond_angstrom": 1.92, "share_of_its_oxygens_on_Si": 0.19, "share_of_its_oxygens_on_Hf": 0.73}, "Sn": {"effective_coordination_number": 4.58, "oxygen_bond_angstrom": 2.008, "share_of_its_oxygens_on_Si": 0.89, "share_of_its_oxygens_on_Hf": 0.33}}, "Si_O_Si_bridges": 40, "oxygens_on_one_Si": 16, "O_O_bonds": 0}, "structure_from_the_learned_potentials": {"cell_angstrom": [10.5, 10.5, 30.0], "elements": "O O Si Si Si O O O Si O O Si O O Si O Si O Si Si O O O O O Si O Si O O O O Si O Si Si O O Si O O O O Si O O O O O O Si O O Si O O O O O O Si O Si O Si Si O O O Si Si O O O O O O O Hf O O Hf O Hf O Hf Hf O Hf O Hf Hf O O Hf O O O Hf O O O O O O Hf O O Hf O O Hf O O Hf O Hf O Hf O Hf Hf Hf O Hf O Hf O O O Hf O O O O O O O O O Hf O O Hf Nb O O Nb O Nb Sn O O O O O O O Nb O O Sn O O O Nb O O O O Nb", "tags": "111000111001100110111010000111100000001000100111101011110011111010111000221111211121221112211211222122211221112111112111122122111212121122111112111111111111111111111111111", "positions_angstrom": [[6.32, 0.245, 10.91], [6.586, 2.312, 9.19], [0.785, 6.729, 11.022], [5.177, 0.056, 6.983], [10.236, 8.836, 7.369], [8.065, 0.122, 8.682], [2.984, 5.671, 14.563], [3.704, 0.67, 10.544], [2.302, 5.089, 13.258], [1.141, 4.42, 7.763], [4.697, 5.555, 5.803], [4.046, 5.066, 11.031], [9.942, 2.907, 11.232], [2.021, 5.082, 5.398], [1.091, 3.98, 6.196], [4.288, 9.243, 12.107], [8.142, 8.396, 12.783], [6.965, 6.523, 6.946], [10.226, 9.41, 10.561], [5.391, 3.423, 9.188], [1.055, 6.373, 9.478], [5.476, 10.496, 8.546], [8.106, 6.64, 9.399], [4.266, 1.364, 6.584], [8.49, 2.088, 6.953], [3.159, 6.142, 5.928], [2.283, 10.496, 5.613], [6.664, 0.683, 9.399], [0.775, 8.322, 11.14], [0.19, 0.422, 10.669], [4.452, 6.599, 11.321], [9.384, 10.019, 6.573], [2.674, 8.983, 6.126], [4.204, 9.258, 6.704], [2.622, 1.268, 6.596], [8.585, 3.684, 6.61], [8.774, 4.814, 7.79], [2.877, 6.382, 7.516], [2.943, 1.624, 9.482], [6.706, 0.15, 6.377], [2.934, 7.616, 5.244], [1.292, 8.655, 6.958], [1.827, 2.397, 10.359], [8.154, 0.487, 7.104], [1.854, 2.555, 6.018], [8.997, 9.229, 11.66], [3.082, 4.97, 9.724], [9.1, 4.628, 16.52], [5.858, 5.684, 13.354], [9.471, 7.399, 7.176], [7.081, 4.693, 13.005], [7.084, 4.106, 6.019], [4.541, 1.463, 21.102], [0.651, 1.807, 11.285], [5.281, 4.077, 10.661], [2.511, 8.423, 15.95], [10.009, 3.853, 5.763], [5.543, 4.683, 8.166], [4.975, 1.214, 12.892], [9.839, 5.976, 11.339], [8.271, 6.09, 10.889], [8.17, 7.499, 17.0], [4.823, 0.173, 11.625], [2.164, 1.002, 8.156], [4.178, 8.753, 15.84], [2.068, 5.464, 8.579], [1.673, 6.206, 12.247], [4.009, 2.657, 8.858], [2.937, 0.16, 19.103], [8.352, 6.4, 7.809], [6.032, 5.204, 6.693], [10.206, 9.215, 8.95], [9.358, 3.385, 23.111], [1.852, 10.246, 22.492], [2.033, 1.77, 20.943], [9.519, 2.614, 14.454], [0.099, 6.415, 15.997], [8.82, 1.809, 16.952], [3.295, 8.646, 22.941], [2.761, 8.331, 21.025], [10.071, 6.572, 18.987], [7.888, 3.189, 15.572], [9.937, 8.729, 24.756], [5.852, 3.765, 21.846], [1.883, 1.651, 24.417], [3.064, 1.609, 22.754], [7.102, 1.526, 18.408], [5.006, 5.752, 21.931], [4.828, 5.335, 15.358], [4.112, 3.428, 22.907], [8.67, 1.466, 22.906], [0.556, 0.205, 20.863], [7.648, 4.457, 21.158], [6.794, 4.802, 23.651], [6.016, 0.099, 21.746], [10.308, 3.806, 18.897], [9.749, 7.079, 22.87], [7.196, 7.792, 24.682], [5.92, 6.666, 23.73], [2.462, 3.292, 18.948], [9.863, 10.221, 22.616], [1.488, 3.601, 22.618], [1.964, 8.697, 24.571], [6.755, 2.12, 22.567], [0.338, 0.763, 18.826], [0.609, 6.972, 24.331], [1.706, 6.861, 22.632], [5.088, 1.576, 18.239], [8.771, 8.25, 19.088], [2.248, 5.274, 20.643], [1.876, 5.076, 24.64], [3.743, 5.118, 18.987], [6.956, 5.264, 15.661], [9.966, 1.84, 21.203], [8.576, 4.889, 19.469], [7.117, 1.007, 20.257], [8.703, 5.289, 22.872], [7.482, 6.637, 19.407], [0.93, 3.537, 20.583], [7.784, 8.814, 20.825], [0.99, 7.029, 20.594], [3.006, 5.222, 22.932], [0.495, 3.434, 24.311], [0.352, 0.354, 15.628], [8.366, 8.589, 23.277], [9.879, 1.469, 24.599], [3.749, 8.799, 19.171], [10.115, 5.15, 21.125], [4.809, 7.578, 14.853], [7.362, 10.382, 23.275], [6.12, 7.443, 20.754], [9.899, 5.26, 24.652], [4.599, 5.118, 17.246], [5.38, 8.437, 22.494], [7.409, 6.89, 22.309], [4.824, 3.767, 20.006], [3.925, 6.812, 23.992], [4.291, 0.07, 23.179], [4.615, 3.402, 14.939], [8.284, 10.115, 18.163], [0.512, 4.495, 17.167], [4.57, 6.865, 19.521], [6.472, 1.743, 15.879], [0.671, 10.319, 24.205], [1.111, 1.822, 14.745], [1.946, 7.798, 18.817], [6.731, 9.017, 13.229], [9.915, 0.304, 17.35], [3.354, 4.32, 12.3], [3.708, 1.855, 19.425], [5.274, 7.679, 12.793], [7.529, 7.164, 11.842], [1.025, 1.547, 12.834], [4.59, 10.203, 15.291], [2.896, 1.499, 14.835], [7.006, 3.229, 13.638], [1.088, 4.091, 13.701], [7.507, 3.451, 18.538], [8.561, 6.454, 15.637], [8.811, 7.765, 14.138], [4.596, 8.595, 17.369], [9.791, 3.859, 12.9], [10.432, 8.809, 20.322], [5.361, 9.334, 20.174], [10.408, 8.831, 17.422], [1.272, 7.55, 17.044], [8.56, 5.18, 13.71], [7.644, 4.682, 11.435], [2.02, 5.73, 17.577], [1.175, 2.955, 16.252], [4.889, 1.563, 14.731]]}, "structure_after_r2SCAN": {"cell_angstrom": [10.5, 10.5, 30.0], "elements": "O O Si Si Si O O O Si O O Si O O Si O Si O Si Si O O O O O Si O Si O O O O Si O Si Si O O Si O O O O Si O O O O O O Si O O Si O O O O O O Si O Si O Si Si O O O Si Si O O O O O O O Hf O O Hf O Hf O Hf Hf O Hf O Hf Hf O O Hf O O O Hf O O O O O O Hf O O Hf O O Hf O O Hf O Hf O Hf O Hf Hf Hf O Hf O Hf O O O Hf O O O O O O O O O Hf O O Hf Nb O O Nb O Nb Sn O O O O O O O Nb O O Sn O O O Nb O O O O Nb", "tags": "111000111001100110111010000111100000001000100111101011110011111010111000221111211121221112211211222122211221112111112111122122111212121122111112111111111111111111111111111", "positions_angstrom": [[6.305, 0.292, 10.901], [6.573, 2.325, 9.174], [0.785, 6.865, 10.972], [5.177, 0.056, 6.983], [10.236, 8.836, 7.369], [8.065, 0.122, 8.682], [2.988, 5.908, 14.502], [3.688, 0.781, 10.534], [2.334, 5.286, 13.207], [1.141, 4.42, 7.763], [4.697, 5.555, 5.803], [4.087, 5.178, 10.998], [9.931, 3.101, 11.124], [2.021, 5.082, 5.398], [1.091, 3.98, 6.196], [4.252, 9.403, 12.125], [8.13, 8.578, 12.697], [6.965, 6.523, 6.946], [10.227, 9.547, 10.527], [5.383, 3.44, 9.192], [1.051, 6.417, 9.448], [5.476, 10.496, 8.546], [8.104, 6.705, 9.368], [4.266, 1.364, 6.584], [8.49, 2.088, 6.953], [3.159, 6.142, 5.928], [2.283, 10.496, 5.613], [6.661, 0.697, 9.392], [0.773, 8.458, 11.114], [0.16, 0.574, 10.561], [4.517, 6.717, 11.232], [9.384, 10.019, 6.573], [2.674, 8.983, 6.126], [4.204, 9.258, 6.704], [2.622, 1.268, 6.596], [8.585, 3.684, 6.61], [8.774, 4.814, 7.79], [2.877, 6.382, 7.516], [2.924, 1.697, 9.457], [6.706, 0.15, 6.377], [2.934, 7.616, 5.244], [1.292, 8.655, 6.958], [1.805, 2.523, 10.273], [8.154, 0.487, 7.104], [1.854, 2.555, 6.018], [8.98, 9.414, 11.585], [3.091, 5.017, 9.722], [9.199, 4.92, 16.344], [5.852, 5.891, 13.312], [9.471, 7.399, 7.176], [7.026, 4.84, 12.97], [7.084, 4.106, 6.019], [4.493, 1.939, 20.974], [0.606, 1.966, 11.193], [5.281, 4.124, 10.649], [2.477, 8.803, 15.739], [10.009, 3.853, 5.763], [5.543, 4.683, 8.166], [5.001, 1.443, 12.8], [9.829, 6.124, 11.336], [8.255, 6.228, 10.876], [8.173, 7.81, 16.856], [4.812, 0.322, 11.628], [2.164, 1.002, 8.156], [4.144, 9.085, 15.706], [2.068, 5.464, 8.579], [1.712, 6.37, 12.168], [3.994, 2.711, 8.812], [2.929, 0.641, 18.932], [8.352, 6.4, 7.809], [6.032, 5.204, 6.693], [10.206, 9.215, 8.95], [9.309, 3.862, 22.976], [1.803, 10.722, 22.357], [1.995, 2.241, 20.797], [9.499, 2.831, 14.326], [0.117, 6.76, 15.921], [8.863, 2.202, 16.871], [3.246, 9.122, 22.806], [2.699, 8.828, 20.888], [10.023, 7.006, 18.895], [7.936, 3.493, 15.502], [9.888, 9.206, 24.621], [5.805, 4.231, 21.732], [1.834, 2.127, 24.282], [3.015, 2.086, 22.619], [7.072, 1.954, 18.256], [4.959, 6.23, 21.798], [4.839, 5.614, 15.335], [4.063, 3.904, 22.772], [8.62, 1.943, 22.772], [0.511, 0.662, 20.746], [7.587, 4.912, 21.002], [6.744, 5.278, 23.517], [5.964, 0.57, 21.609], [10.252, 4.257, 18.786], [9.7, 7.556, 22.735], [7.146, 8.269, 24.547], [5.871, 7.142, 23.596], [2.388, 3.765, 18.775], [9.814, 10.697, 22.481], [1.438, 4.078, 22.483], [1.915, 9.174, 24.436], [6.707, 2.589, 22.436], [0.322, 1.165, 18.721], [0.56, 7.448, 24.196], [1.657, 7.338, 22.497], [5.058, 2.102, 18.109], [8.736, 8.686, 18.978], [2.189, 5.748, 20.513], [1.826, 5.553, 24.505], [3.682, 5.604, 18.905], [6.976, 5.537, 15.611], [9.94, 2.318, 21.069], [8.513, 5.342, 19.328], [7.067, 1.481, 20.116], [8.653, 5.766, 22.737], [7.43, 7.1, 19.281], [0.86, 3.989, 20.47], [7.736, 9.29, 20.698], [0.934, 7.486, 20.472], [2.957, 5.699, 22.797], [0.446, 3.91, 24.177], [0.403, 0.687, 15.565], [8.316, 9.065, 23.142], [9.83, 1.945, 24.464], [3.696, 9.271, 19.05], [10.053, 5.604, 21.012], [4.785, 7.858, 14.778], [7.313, 10.859, 23.14], [6.068, 7.913, 20.627], [9.85, 5.736, 24.517], [4.634, 5.567, 17.21], [5.33, 8.914, 22.359], [7.359, 7.364, 22.177], [4.727, 4.23, 19.906], [3.876, 7.289, 23.857], [4.241, 0.546, 23.044], [4.601, 3.666, 15.046], [8.249, 10.513, 18.028], [0.586, 4.838, 17.084], [4.506, 7.341, 19.425], [6.534, 1.999, 15.853], [0.622, 10.795, 24.07], [1.172, 2.123, 14.645], [1.898, 8.241, 18.677], [6.725, 9.17, 13.179], [9.914, 0.675, 17.246], [3.407, 4.486, 12.302], [3.666, 2.343, 19.287], [5.264, 7.845, 12.735], [7.512, 7.353, 11.75], [0.973, 1.74, 12.739], [4.622, 10.529, 15.167], [2.947, 1.812, 14.667], [6.848, 3.398, 13.631], [1.099, 4.29, 13.597], [7.497, 3.89, 18.328], [8.588, 6.717, 15.551], [8.863, 7.93, 13.991], [4.52, 8.966, 17.248], [9.806, 4.056, 12.793], [10.382, 9.258, 20.212], [5.312, 9.802, 20.033], [10.365, 9.203, 17.3], [1.266, 7.956, 16.907], [8.513, 5.284, 13.668], [7.609, 4.833, 11.408], [2.035, 6.163, 17.457], [1.208, 3.307, 16.111], [4.988, 1.874, 14.645]]}, "run_times": ["melt and quench of 2 cells with the learned potential PET-MAD, 64 runs (171 atoms): 3,361 to 6,929 s each on 4 vCPUs (AMD EPYC, Intel Xeon).", "r²SCAN relaxation, 128 runs (171 atoms): 155 to 892 s each on 16 vCPUs (AMD EPYC, Intel Xeon).", "HSE06 single point, 4 runs (171 atoms): 633 to 824 s each on 16 vCPUs (AMD EPYC, Intel Xeon)."]}